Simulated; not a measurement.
{"formula": "Ba3SiO", "space_group": "Pm-3m", "property": "Bader charges", "method": {"name": "r²SCAN+rVV10, with Bader's analysis of the density", "program": "our DFT code", "known_error": "In our tests on over 100 crystals, our DFT code's and VASP's mean charges of an element differed by 0.01 e in the median, and by about 0.3 e at most, in perchlorates, where our DFT code's match a calculation with all the electrons."}, "notes": ["A Bader charge is not an oxidation state: in a salt it's usually smaller, and in an alloy it also counts how the atoms share the space.", "Our own script averages the atoms' charges, and gives any maximum of the density on a bond between two like atoms of a non-metal or metalloid to those atoms.", "Electrons between the atoms, as in an electride, count as an atom's unless the density has a maximum there."], "caution": "The crystal's structure or ground state is in some doubt; see the notes after the results.", "values": {"mean_charges_e": {"Ba": 1.22, "Si": -2.17, "O": -1.49}, "mean_basin_volumes_Å3": {"Ba": 28.4, "Si": 51.5, "O": 15.1}}, "structure": {"cell": {"a": 5.336}, "sites": [["Ba", "3c", 0, 0.5, 0.5], ["Si", "1a", 0, 0, 0], ["O", "1b", 0.5, 0.5, 0.5]], "relaxed_in": "r²SCAN+rVV10", "starting_structure": "a calculated one from the Materials Project"}, "ground_state": {"method": "r²SCAN+rVV10", "program": "our DFT code", "energy_above_hull_meV_per_atom": 35, "magnetic_order": "none"}, "notes_on_the_results": {"notes": ["The remaining notes are on the crystal's structure and ground state.", "The crystal lies 35 meV per atom above another structure of this formula, one from the Materials Project in space group Pnma.", "The ground state's bands, in r²SCAN+rVV10, touch or overlap only slightly, and that functional can close a real gap."]}, "run_times": {"this_property": ["Our DFT code, r²SCAN+rVV10 single point with Bader charges (5 atoms, 9×9×9 k-mesh): 8 s on 4 vCPUs (AMD EPYC)."]}}